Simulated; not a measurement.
{"formula": "SrBi3", "space_group": "Pm-3m", "property": "phonon spectrum", "method": {"name": "harmonic phonons by finite displacements in r²SCAN+rVV10", "program": "Our DFT code for the forces and phonopy 4.13 for the interpolation, with our own scripts for the force constants and sums", "known_error": "In our tests on crystals that r²SCAN makes metals without moments, the entropy at 298 K was typically 2% from the measured one and at worst 13% too low (13 crystals), the highest optical frequency at Γ, without any longitudinal shift, typically 4% and at worst 14% (14), and the zone's boundary wasn't tested."}, "notes": ["The force constants are from frozen waves at 6 distinct wavevectors, on a superlattice that is at least 17 Å across. The softest waves were calculated again with more k-points.", "The electrons are smeared by 0.15 eV, which weakens any anomaly that comes from the Fermi surface.", "The sums over the modes are given whether or not the crystal survives to each temperature, and leave out anharmonicity, thermal expansion and the electrons' part.", "The k-points can move a metal's low modes far: in our tests a denser mesh raised one by half in one metal, and made a large imaginary one real in another.", "An instability that the Fermi surface causes between the calculated wavevectors could be missed, as could a weak one to a uniform strain.", "The Debye temperature is that of a Debye spectrum with the same mean frequency, and can lie far from the usual one, which rests on the sound waves.", "The dispersion's lines are in the reciprocal axes of the conventional cell, and run from Γ up to the wave that doubles the primitive cell. A point with * is interpolated, which is least sure for the lowest branches, and can make a real mode imaginary.", "The vibrations are calculated without spin–orbit coupling, which can shift them with such heavy atoms."], "structure": {"cell": {"a": 5.019}, "sites": [["Sr", "1a", 0, 0, 0], ["Bi", "3c", 0, 0.5, 0.5]], "relaxed_in": "r²SCAN+rVV10", "starting_structure": "a calculated one from the Materials Project"}, "values": {"has_imaginary_modes": false, "highest_frequency_cm-1": 120, "optical_frequencies_at_gamma_cm-1": [58, 58, 58, 64, 64, 64, 120, 120, 120], "frequencies_at_zone_boundary_cm-1": {"M": [13, 41, 42, 42, 58, 60, 60, 66, 67, 91, 116, 116], "R": [29, 29, 31, 31, 31, 60, 60, 60, 80, 119, 119, 119], "X": [30, 30, 44, 44, 49, 65, 65, 71, 72, 94, 110, 110]}, "dispersion_cm-1": {"(ζ, 0, 0)": {"ζ = 0": [0, 0, 0, 58, 58, 58, 64, 64, 64, 120, 120, 120], "ζ = 1/8*": [12, 12, 22, 55, 55, 56, 63, 63, 63, 117, 118, 118], "ζ = 1/4*": [21, 21, 41, 50, 50, 53, 62, 62, 64, 110, 114, 114], "ζ = 3/8*": [27, 27, 47, 47, 48, 63, 63, 63, 68, 101, 111, 111], "ζ = 1/2": [30, 30, 44, 44, 49, 65, 65, 71, 72, 94, 110, 110]}, "(ζ, ζ, 0)": {"ζ = 0": [0, 0, 0, 58, 58, 58, 64, 64, 64, 120, 120, 120], "ζ = 1/8*": [13, 17, 31, 50, 52, 56, 62, 63, 63, 112, 116, 119], "ζ = 1/4": [21, 31, 35, 44, 48, 56, 61, 63, 63, 101, 107, 117], "ζ = 3/8*": [18, 37, 38, 43, 53, 61, 62, 62, 67, 97, 108, 116], "ζ = 1/2": [13, 41, 42, 42, 58, 60, 60, 66, 67, 91, 116, 116]}, "(ζ, ζ, ζ)": {"ζ = 0": [0, 0, 0, 58, 58, 58, 64, 64, 64, 120, 120, 120], "ζ = 1/8*": [17, 17, 37, 48, 48, 55, 62, 62, 62, 107, 117, 117], "ζ = 1/4*": [24, 24, 35, 35, 53, 59, 59, 62, 62, 91, 116, 116], "ζ = 3/8*": [26, 26, 32, 32, 47, 60, 60, 62, 69, 108, 118, 118], "ζ = 1/2": [29, 29, 31, 31, 31, 60, 60, 60, 80, 119, 119, 119]}}, "density_of_states": {"bin_width_cm-1": 10, "percent_of_modes": [0, 1, 11, 13, 10, 14, 25, 1, 0, 4, 6, 15]}, "mean_frequency_cm-1": 63, "mean_frequency_by_element_cm-1": {"Sr": 96, "Bi": 52}, "debye_temperature_of_the_mean_frequency_K": 121, "widest_gap_cm-1": 11, "branch_groups": [{"branches": 9, "range_cm-1": [0, 80], "kinetic_energy_percent": {"Bi": 94}}, {"branches": 3, "range_cm-1": [91, 120], "kinetic_energy_percent": {"Sr": 82, "Bi": 18}}], "zero_point_energy_meV_per_atom": 11.8, "vibrational_free_energy_meV_per_atom": {"50 K": 8, "100 K": -4, "200 K": -46, "298 K": -100, "600 K": -311, "1000 K": -650}, "vibrational_entropy_J_per_K_mol_atoms": {"50 K": 16.5, "100 K": 31.2, "200 K": 47.8, "298 K": 57.6, "600 K": 74.9, "1000 K": 87.7}, "isochoric_heat_capacity_J_per_K_mol_atoms": {"50 K": 18.8, "100 K": 23.0, "200 K": 24.4, "298 K": 24.7, "600 K": 24.9, "1000 K": 24.9}, "isochoric_specific_heat_at_298_K_J_per_g_K": 0.138, "mean_on_site_force_constant_N_per_m": {"Sr": 52, "Bi": 39}, "rms_displacement_along_one_axis_at_298_K_Å": {"Sr": 0.137, "Bi": 0.148}, "rms_displacement_along_one_axis_at_0_K_Å": {"Sr": 0.049, "Bi": 0.043}}, "ground_state": {"method": "r²SCAN+rVV10", "program": "our DFT code", "energy_above_hull_meV_per_atom": 35, "magnetic_order": "none"}, "repeats": [{"of": "harmonic phonons", "report": ["VASP repeated the harmonic phonons with r²SCAN+rVV10, on our DFT code's structure, at all its wavevectors.", "Stability of the harmonic phonons in r²SCAN+rVV10: no mode is imaginary at the wavevectors that were calculated, and the interpolation finds none between them, though it can miss a weak instability to a uniform strain.", "At Γ the optical modes are at 58 (×3), 64 (×3) and 120 (×3) cm⁻¹. No mode elsewhere is higher.", "On the zone's boundary, where a wave doubles the cell, the lowest mode at each point is 13 cm⁻¹ at M, 29 cm⁻¹ at R and 31 cm⁻¹ at X. The softest has 100% of its kinetic energy on Bi. Bi moves furthest.", "Branches, with each element's share of their kinetic energy: 9 from 0 to 81 cm⁻¹ (94% Bi); 3 from 91 to 120 cm⁻¹ (82% Sr, 18% Bi). The gap between them is 10 cm⁻¹ wide, and the frequency of its upper edge is 1.13 times that of its lower edge.", "The mean frequency is 63 cm⁻¹. By element it is 96 for Sr and 52 for Bi. At 298 K the root-mean-square displacement along one axis is 0.137 Å for Sr and 0.147 Å for Bi.", "The zero-point energy is 11.8 meV per atom, and the vibrational free energy, with it, is −100 meV per atom at 298 K, −310 at 600 K and −649 at 1000 K. At 298 K the entropy is 57.5 and the heat capacity at constant volume 24.7 J/(K·mol of atoms), which is 99% of 3R. These leave out anharmonicity, thermal expansion and the electrons' part.", "For this check both codes moved the atoms by about 0.025 Å, and not the first run's 0.003, so our test by energy that the electrons kept their state is looser. VASP's energy at rest isn't tested, since the codes' energies can't be compared.", "VASP repeated the forces on our DFT code's structure."], "run_times": {"this_calculation": ["Our DFT code, r²SCAN+rVV10 single point, 10 runs: from 20 s (4 atoms, 1,024 k-points) to 97 s (16 atoms, 256 k-points) on 16 vCPUs (AMD EPYC), summing to 8.7 min.", "phonopy, phonon spectrum and thermal properties from given force constants (4 atoms): 2 s on 4 vCPUs (AMD EPYC)."]}}], "notes_on_the_results": {"notes": ["The zone's boundary is listed only where a wave doubles the cell. The softest mode there has 100% of its kinetic energy on Bi. Bi moves furthest."]}, "run_times": {"this_property": ["Our DFT code, r²SCAN+rVV10 single point, 2 runs (4 atoms): 10 s (1,024 k-points) and 14 s (3,456 k-points) on 4 vCPUs (AMD EPYC).", "Our DFT code, r²SCAN+rVV10 single point, 11 runs: from 18 s (4 atoms, 1,024 k-points) to 1.8 min (16 atoms, 256 k-points) on 16 vCPUs (AMD EPYC), summing to 11 min.", "phonopy, phonon spectrum and thermal properties from given force constants (4 atoms): 1 s on 4 vCPUs (Intel Xeon).", "phonopy, phonon density of states from given force constants (4 atoms): 2 s on 4 vCPUs (Intel Xeon).", "phonopy, phonon dispersion from given force constants (4 atoms): 2 s on 4 vCPUs (Intel Xeon).", "Together these used 2.9 vCPU-hours."]}}